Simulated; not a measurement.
{"formula": "Ba2Al2O5", "space_group": "Imma", "property": "refractive index and optical absorption", "method": {"name": "r²SCAN by independent particles, moved to HSE06's gap, without excitons, local fields, phonons or spin–orbit coupling", "program": "dft", "known_error": "In our tests on 54 crystals with direct gaps over 1.2 eV, it missed the refractive index measured below the gap by 3% on average, while Abbe numbers were about a quarter too high, and absorption near the edge was often only half the measured."}, "notes": ["The remaining notes are on the crystal's structure and ground state.", "The gap in r²SCAN is typically 20 to 30% too narrow, by our tests."], "values": {"refractive_index_at_long_wavelengths": 1.88, "electronic_permittivity": 3.54, "refractive_index_at_589_nm": 1.91, "refractive_index_at_589_nm_by_polarisation": {"along a": 1.9, "along b": 1.93, "along c": 1.91}, "birefringence_at_long_wavelengths": 0.027, "birefringence_at_589_nm": 0.03, "abbe_number": 42, "onset_of_direct_absorption_at_1_per_μm_eV": 4.38, "onset_above_band_gap_eV": 0.22, "onset_of_direct_absorption_at_10_per_μm_eV": 5.5, "direct_absorption_at_589_nm_per_μm": 0, "efficiency_of_an_ideal_solar_cell_0.5_μm_thick_by_direct_absorption_percent": 0.0}, "structure": {"cell": {"a": 5.687, "b": 14.811, "c": 5.812}, "sites": [["Ba", "8h", 0, 0.1184, 0.5072], ["Al", "4a", 0, 0, 0], ["Al", "4e", 0, 0.25, 0.0748], ["O", "4c", 0.25, 0.25, 0.25], ["O", "8g", 0.25, 0.0063, 0.25], ["O", "8h", 0, 0.1399, 0.9576]], "relaxed_in": "r²SCAN", "starting_structure": "a guess, made by putting other elements into a known structure and scaling its cell"}, "ground_state": {"method": "r²SCAN", "program": "dft", "energy_above_hull_meV_per_atom": 141, "magnetic_order": "none"}, "notes_on_the_results": {"notes": ["Every transition is moved up by 0.95 eV, which makes the least direct gap 4.17 eV, as in HSE06. That is also its band gap.", "The transition across r²SCAN's least direct gap, at Γ, is forbidden or nearly so: its Kane energy 2|p|²/m is under 0.01 eV. The first transition at that point whose mean Kane energy is 1 eV or more lies 0.14 eV higher.", "Some polarisation reaches 1 per μm at 4.32 eV, and at 4.59 eV all of them do, a spread of 0.27 eV. By axis, it is first reached at 4.32 eV along a, 4.59 eV along b and 4.52 eV along c.", "The onsets share the error of HSE06's gap. In our tests on crystals other than halides to which it gave 4 to 6 eV, HSE06 missed 14 measured band gaps by 0.4 eV on average, nearly always too narrow, and 28 edges of absorption by as much, either way.", "The remaining notes are on the crystal's structure and ground state.", "The crystal's relaxation began in space group Ima2 with 18 atoms in the primitive cell, and ended within 0.03 Å of the higher symmetry of space group Imma."]}, "run_times": {"this_property": ["HSE06 single point with band energies (18 atoms, 32 k-points, bands at 1 k-point): 15 s on 16 vCPUs (AMD EPYC).", "r²SCAN single point with independent-particle optics, 2 runs (18 atoms, 64 k-points): 13 s (1 k-point for the optics, 49 empty bands) and 7.1 min (74 empty bands) on 4 vCPUs (AMD EPYC).", "Together these used 33 vCPU-minutes."]}}